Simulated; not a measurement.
{"material": "Hf0.5Zr0.5O2 with Ba on 3.12% of the cation sites and compensating vacancies on 1.56% of the O sites, as a (001) film at +3% biaxial strain", "wanted": "its permittivity, stiffness and piezoelectric constants", "series": ["Hf0.5Zr0.5O2 with 1 X on cation sites and 1 anion vacancy, in a cell of 32 formula units, as a (001) film at +3% strain: the element X changes", "Hf0.5Zr0.5O2 with 1 Ba on cation sites and 1 anion vacancy, in a cell of 32 formula units, as a (001) film: the strain changes", "Fluorite oxides with 1 Ba on cation sites and 1 anion vacancy, in a cell of 32 formula units, as a (001) film at +3% strain: the host changes"], "method": "Plane-wave PAW DFT in our DFT code, at 0 K, in a neutral periodic cell of 32 formula units, Zr16Hf15BaO63, with a smooth cutoff centred at 570 eV (510 in HSE06). Structures were searched with the learned potential PET-MAD, and relaxed on the forces of r²SCAN+rVV10. The cations are in one fixed quasi-random arrangement. Vacancies and guest anions are on the lowest sites that a search of each stress-free phase found. The search for the tetragonal phase leans against forms in which Hf and Zr lose their eighth bond, so such a form can lie lower. The film is a bulk cell with no surfaces, whose plane is held at this strain from the same composition's stress-free polar phase (positive is tensile). It can stretch and shear out of that plane. The other phases are clamped to that plane, each in the lowest of the orientations that fit it best. One that wasn't found may last in an orientation that fits less well. Values in r²SCAN, PBEsol and LDA are each relaxed again in that functional, on its own lattice. Gaps are between the last filled and the first empty level on four k-points that include Γ, after a search for lower electronic states, and HSE06's are on the r²SCAN+rVV10 structures. Optical permittivities and Born charges are by perturbation theory, on k-points that our DFT code refines. The ions' harmonic response, the stiffness and the Berry phases are by finite differences on the k-point (¼, ¼, ¼).", "definitions": "Permittivities are relative and at fixed strain, stiffnesses are at fixed field, and piezoelectric constants are the proper ones. All are those of one domain, with no part from moving walls, hopping defects or a change of phase. Axes 1, 2 and 3 are x, y and z, which lie along or near each cell's a, b and c. In the polar phase a is the long axis, and c points along the polarisation as counted from the fluorite structure. The tetragonal phase has a cell like the fluorite's, and its fourfold axis is that of its largest shift, which is usually a. d33f is along the normal of the film, with the plane across it clamped. A mean is a third of the trace. Stiffnesses are the slopes of the stress in the strained state, and C13 is that of σ3. The effective polar frequency is that at which one vibration with all the Born charges' strength would give the ions' part of the permittivity. The shifts are means along axis 3, for a field or a strain along it, and linearity is tested only there. Coordinations are Hoppe's effective ones.", "known_errors": ["Mean errors of r²SCAN+rVV10 against measurements at room temperature, with marks that were set beforehand: monoclinic and polar fluorites' static permittivity, 17% on 4 values (mark 25%); bulk yttria-stabilised zirconia's static permittivity, 21% on 4 values (mark 20%) and 44% on 1 change with doping, which misses; doped tetragonal and cubic films' static permittivity, 41% on 6 values (mark 25%), which misses; yttria-stabilised zirconia's optical permittivity, 9% on 1 value (mark 10%).", "For HfO2 and its alloys alone, the sizes were off by these amounts: static permittivity −31 to +145% (8 values).", "For ZrO2 and its alloys alone, the sizes were off by these amounts: static permittivity −11 to +27% (6 values); optical permittivity +9% (1 value).", "Laboratories differ by up to about half on these permittivities. Stiffnesses, piezoelectric constants, strained films and uncompensated vacancies weren't checked against measurements.", "Against denser k-meshes, in one or two doped cells, the semilocal permittivities, stiffnesses and e33 moved by 0.2% at most, and the shears' e by under 2%, but the one k-point splits tetragonal HfO2's two equal principal values by up to 6%.", "In 16 polar cells VASP, along our DFT code's patterns of shifts, differed on average by 2.9% in the ions' part of ε33, 3.7% in e33 and 0.6% in C33.", "In 3 doped hafnias, the standard deviation between two or three quasi-random arrangements was 0 to 2% in the monoclinic phase's mean static permittivity, 1 to 5% in the polar one's, 18 to 39% in the tetragonal one's and 7 to 43% in e33.", "In 5 doped zirconias, the standard deviation between two or three quasi-random arrangements was 0 to 1% in the monoclinic phase's mean static permittivity, 1 to 10% in the polar one's, 2 to 7% in the tetragonal one's and 3 to 32% in e33."], "doubts": ["Some of these results are doubtful; see the notes after them."], "phases": {"polar orthorhombic (Pca2₁)": {"mean_static_permittivity": {"r²SCAN+rVV10": 28.4, "PBEsol": 30.3, "LDA": 27.1}, "static_permittivity_normal_to_the_film": {"r²SCAN+rVV10": 30.3, "PBEsol": 31.8, "LDA": 27.5}, "static_permittivity_11_22_33": {"r²SCAN+rVV10": [22.0, 32.9, 30.3], "PBEsol": [23.6, 35.5, 31.8], "LDA": [22.9, 31.0, 27.5]}, "mean_optical_permittivity": {"r²SCAN+rVV10": 4.83, "PBEsol": 5.26, "LDA": 5.29}, "e33_C_per_m2": {"r²SCAN+rVV10": -2.91, "PBEsol": -2.91, "LDA": -2.46}, "e31_C_per_m2": {"r²SCAN+rVV10": -5.07, "PBEsol": -5.11, "LDA": -3.22}, "e32_C_per_m2": {"r²SCAN+rVV10": -3.02, "PBEsol": -3.08, "LDA": -2.29}, "e15_C_per_m2": {"r²SCAN+rVV10": -0.89, "PBEsol": -0.93, "LDA": -0.67}, "e24_C_per_m2": {"r²SCAN+rVV10": 0.11, "PBEsol": 0.12, "LDA": 0.36}, "d33f_pm_per_V": {"r²SCAN+rVV10": -10.42, "PBEsol": -11.39, "LDA": -7.88}, "C11_C22_C33_GPa": {"r²SCAN+rVV10": [58, 296, 302], "PBEsol": [55, 280, 289], "LDA": [215, 327, 316]}, "C23_C13_C12_GPa": {"r²SCAN+rVV10": [75, 2, -22], "PBEsol": [72, 5, -22], "LDA": [97, 66, 51]}, "C44_C55_C66_GPa": {"r²SCAN+rVV10": [76, 38, 79], "PBEsol": [71, 33, 75], "LDA": [80, 62, 91]}, "gap_eV": {"r²SCAN+rVV10": 4.03, "PBEsol": 3.55, "LDA": 3.45, "HSE06": 5.11}, "lattice_constants_A": {"r²SCAN+rVV10": [5.43, 5.194, 5.013], "PBEsol": [5.42, 5.188, 5.003], "LDA": [5.374, 5.149, 4.948]}, "no_value": {"r²SCAN": "It relaxed to a structure nearer to the monoclinic phase. It ended 0.15 Å rms from the pure monoclinic phase, with 0 atoms over 0.7 Å from its sites, and 17% of the way to the tetragonal phase."}, "what_explains_them_in_r²SCAN+rVV10": {"volume_per_cation_site_A3": 35.35, "density_g_per_cm3": 7.754, "by_element": {"Ba": {"coordination": 7.1, "bond_A": 2.629, "bader_charge_e": 1.54, "mean_born_charge_e": 2.82, "shift_against_O_pm_per_MV_per_cm": 0.75, "shift_against_O_pm_per_percent_of_strain": -2.77}, "Hf": {"coordination": 6.2, "bond_A": 2.132, "bader_charge_e": 2.73, "mean_born_charge_e": 5.24, "shift_against_O_pm_per_MV_per_cm": 1.19, "shift_against_O_pm_per_percent_of_strain": -2.09}, "Zr": {"coordination": 6.3, "bond_A": 2.152, "bader_charge_e": 2.69, "mean_born_charge_e": 5.3, "shift_against_O_pm_per_MV_per_cm": 1.11, "shift_against_O_pm_per_percent_of_strain": -1.73}, "O": {"coordination": 3.1, "bond_A": 2.145, "bader_charge_e": -1.36, "mean_born_charge_e": -2.64}}, "mean_stress_in_the_plane_GPa": 10.2, "anions'_mean_polar_shift_A": 0.237, "vacancies'_and_guest_anions'_sites": [{"what": "anion vacancy", "bonded_sites": ["Ba", "Hf", "Zr"], "nearest_dopant_A": 2.1}], "effective_polar_frequency_per_cm": 262, "ions'_part_of_the_permittivity_33": {"linear": 25.5, "between fields of ±1 MV/cm": 25.6}, "with_the_ions_clamped": {"e33_C_per_m2": 0.52, "C33_GPa": 397}, "ions'_part_of_e33_C_per_m2": {"linear": -3.43, "between strains of ±0.5%": -3.48}}}, "tetragonal (P4₂/nmc)": {"orientation": "It has its fourfold axis in the film's plane.", "mean_static_permittivity": {"r²SCAN+rVV10": 33.4, "r²SCAN": 32.3, "PBEsol": 31.6, "LDA": 31.5}, "static_permittivity_normal_to_the_film": {"r²SCAN+rVV10": 38.6, "r²SCAN": 36.3, "PBEsol": 35.7, "LDA": 36.0}, "static_permittivity's_principal_values": {"r²SCAN+rVV10": [22.2, 38.6, 39.3], "r²SCAN": [22.6, 36.4, 38.0], "PBEsol": [23.3, 33.6, 38.0], "LDA": [22.8, 33.0, 38.8]}, "mean_optical_permittivity": {"r²SCAN+rVV10": 4.76, "r²SCAN": 4.72, "PBEsol": 5.16, "LDA": 5.2}, "gap_eV": {"r²SCAN+rVV10": 4.54, "r²SCAN": 4.57, "PBEsol": 4.04, "LDA": 4.01, "HSE06": 5.69}, "lattice_constants_A": {"r²SCAN+rVV10": [5.43, 5.194, 5.062], "r²SCAN": [5.447, 5.206, 5.081], "PBEsol": [5.42, 5.188, 5.058], "LDA": [5.374, 5.149, 5.006]}, "share_of_Hf_and_Zr_with_eight_bonds_of_those_that_vacancies_allow": {"r²SCAN+rVV10": 0.18, "r²SCAN": 0.18, "PBEsol": 0.15, "LDA": 0.26}, "what_explains_them_in_r²SCAN+rVV10": {"angles_deg": [88.8, 90.8, 90.0], "volume_per_cation_site_A3": 35.68, "density_g_per_cm3": 7.682, "by_element": {"Ba": {"coordination": 7.9, "bond_A": 2.644, "bader_charge_e": 1.56, "mean_born_charge_e": 2.78, "shift_against_O_pm_per_MV_per_cm": 1.69}, "Hf": {"coordination": 6.0, "bond_A": 2.118, "bader_charge_e": 2.72, "mean_born_charge_e": 5.21, "shift_against_O_pm_per_MV_per_cm": 1.98}, "Zr": {"coordination": 6.0, "bond_A": 2.137, "bader_charge_e": 2.68, "mean_born_charge_e": 5.28, "shift_against_O_pm_per_MV_per_cm": 2.78}, "O": {"coordination": 3.0, "bond_A": 2.13, "bader_charge_e": -1.35, "mean_born_charge_e": -2.62}}, "mean_stress_in_the_plane_GPa": 8.2, "anions'_mean_tetragonal_shift_along_a_b_c_A": [0.32, 0.04, 0.04], "vacancies'_and_guest_anions'_sites": [{"what": "anion vacancy", "bonded_sites": ["Hf", "Hf", "Hf", "Hf"], "nearest_dopant_A": 4.1}], "effective_polar_frequency_per_cm": 236, "ions'_part_of_the_permittivity_33": {"linear": 33.8, "between fields of ±1 MV/cm": 49.7}}}, "monoclinic (P2₁/c)": {"orientation": "It has its long axis (when stress-free) in the film's plane and its twofold axis in the film's plane.", "mean_static_permittivity": {"r²SCAN+rVV10": 19.3, "r²SCAN": 19.9, "PBEsol": 20.3, "LDA": 19.1}, "static_permittivity_normal_to_the_film": {"r²SCAN+rVV10": 20.9, "r²SCAN": 21.4, "PBEsol": 22.0, "LDA": 20.9}, "static_permittivity's_principal_values": {"r²SCAN+rVV10": [16.5, 20.4, 21.1], "r²SCAN": [17.0, 21.1, 21.6], "PBEsol": [17.4, 21.4, 22.1], "LDA": [16.3, 20.0, 20.9]}, "mean_optical_permittivity": {"r²SCAN+rVV10": 4.69, "r²SCAN": 4.66, "PBEsol": 5.09, "LDA": 5.1}, "gap_eV": {"r²SCAN+rVV10": 4.24, "r²SCAN": 4.27, "PBEsol": 3.71, "LDA": 3.68, "HSE06": 5.34}, "lattice_constants_A": {"r²SCAN+rVV10": [5.43, 5.194, 5.106], "r²SCAN": [5.447, 5.206, 5.123], "PBEsol": [5.42, 5.188, 5.105], "LDA": [5.374, 5.149, 5.062]}, "what_explains_them_in_r²SCAN+rVV10": {"angles_deg": [90.2, 99.4, 90.0], "volume_per_cation_site_A3": 35.52, "density_g_per_cm3": 7.716, "by_element": {"Ba": {"coordination": 5.7, "bond_A": 2.543, "bader_charge_e": 1.54, "mean_born_charge_e": 2.88, "shift_against_O_pm_per_MV_per_cm": 0.85}, "Hf": {"coordination": 6.5, "bond_A": 2.127, "bader_charge_e": 2.72, "mean_born_charge_e": 5.17, "shift_against_O_pm_per_MV_per_cm": 0.62}, "Zr": {"coordination": 6.5, "bond_A": 2.143, "bader_charge_e": 2.68, "mean_born_charge_e": 5.22, "shift_against_O_pm_per_MV_per_cm": 0.65}, "O": {"coordination": 3.3, "bond_A": 2.138, "bader_charge_e": -1.35, "mean_born_charge_e": -2.6}}, "mean_stress_in_the_plane_GPa": 3.2, "vacancies'_and_guest_anions'_sites": [{"what": "anion vacancy", "bonded_sites": ["Ba", "Hf", "Zr"], "nearest_dopant_A": 2.1}], "effective_polar_frequency_per_cm": 331, "ions'_part_of_the_permittivity_33": {"linear": 16.1, "between fields of ±1 MV/cm": 16.1}}}}, "changes": {"from": "Hf0.5Zr0.5O2 with Ba on 3.12% of the cation sites and compensating vacancies on 1.56% of the O sites, as a (001) film at 0% biaxial strain", "the polar phase's static permittivity normal to the film": {"r²SCAN+rVV10": 5.4, "PBEsol": 6.0, "LDA": 3.2, "methods_agree_on_the_sign": "yes"}, "the polar phase's e33, in C/m²": {"r²SCAN+rVV10": -1.4, "PBEsol": -1.48, "LDA": -0.81, "methods_agree_on_the_sign": "yes"}, "the polar phase's d33 with its plane clamped, in pm/V": {"r²SCAN+rVV10": -6.25, "PBEsol": -7.31, "LDA": -3.29, "methods_agree_on_the_sign": "yes"}, "the tetragonal phase's static permittivity normal to the film, with its fourfold axis in the film's plane": {"methods_agree_on_the_sign": "no", "note": "In at least one method the other case's tetragonal cell is far from its pure phase."}}, "r²SCAN+rVV10_structure_of_the_polar_phase": {"cell_A": [[10.86, 0.0, 0.0], [0.0, 10.388, 0.0], [0.005, -0.002, 10.027]], "fractional_positions": {"Ba": "0.0088 0.0246 0.0170", "Hf": "0.9815 0.9907 0.4967; 0.0159 0.7508 0.2448; 0.9796 0.5030 0.5025; 0.0174 0.2589 0.7404; 0.7326 0.7585 0.5002; 0.7261 0.2506 0.4968; 0.5198 0.7553 0.7516; 0.5146 0.7547 0.2489; 0.4875 0.4952 0.9987; 0.4835 0.4957 0.4956; 0.5152 0.2564 0.7479; 0.2649 0.9868 0.2540; 0.2391 0.7496 0.9954; 0.2296 0.7560 0.4997; 0.2513 0.2624 0.9886", "Zr": "0.0133 0.7600 0.7550; 0.9810 0.4867 0.9958; 0.0074 0.2684 0.2746; 0.7696 0.9936 0.7502; 0.7596 0.9896 0.2511; 0.7414 0.7585 0.0028; 0.7633 0.4920 0.7501; 0.7610 0.4936 0.2493; 0.7270 0.2550 0.9978; 0.4875 0.9886 0.9981; 0.4819 0.9884 0.5027; 0.5089 0.2552 0.2507; 0.2643 0.9854 0.7555; 0.2682 0.4954 0.7431; 0.2612 0.4906 0.2472; 0.2368 0.2499 0.4975", "O": "0.8587 0.8556 0.8711; 0.8926 0.8613 0.6254; 0.8542 0.8635 0.3823; 0.8801 0.8380 0.1350; 0.9310 0.5927 0.8268; 0.8177 0.5978 0.5747; 0.9279 0.5925 0.3264; 0.8148 0.5837 0.0732; 0.8539 0.3600 0.8776; 0.8975 0.3691 0.6283; 0.8550 0.3584 0.3802; 0.8962 0.3503 0.1281; 0.9195 0.1068 0.7979; 0.8132 0.0902 0.5600; 0.9322 0.0908 0.3126; 0.7942 0.0971 0.0808; 0.6111 0.8887 0.8776; 0.6403 0.8861 0.6269; 0.6041 0.8852 0.3772; 0.6382 0.8861 0.1276; 0.6804 0.6539 0.8253; 0.5682 0.6525 0.5760; 0.6789 0.6539 0.3268; 0.5682 0.6534 0.0777; 0.6050 0.3896 0.8748; 0.6450 0.3829 0.6270; 0.6045 0.3876 0.3774; 0.6383 0.3872 0.1271; 0.6718 0.1534 0.8244; 0.5643 0.1525 0.5751; 0.6722 0.1535 0.3257; 0.5521 0.1565 0.0749; 0.3667 0.8546 0.8799; 0.3903 0.8582 0.6307; 0.3559 0.8552 0.3798; 0.3963 0.8649 0.1306; 0.4326 0.5959 0.8267; 0.3197 0.5955 0.5720; 0.4289 0.5909 0.3212; 0.3188 0.5873 0.0735; 0.3643 0.3611 0.8670; 0.3982 0.3612 0.6191; 0.3542 0.3584 0.3698; 0.3915 0.3593 0.1184; 0.4229 0.0980 0.8301; 0.3153 0.0914 0.5790; 0.4233 0.0920 0.3277; 0.2904 0.0911 0.0769; 0.1270 0.8743 0.8719; 0.1384 0.8919 0.6228; 0.1037 0.8848 0.3756; 0.1564 0.8611 0.1381; 0.1801 0.6447 0.8280; 0.0699 0.6541 0.5806; 0.1796 0.6486 0.3320; 0.0723 0.6368 0.0821; 0.1104 0.3813 0.8817; 0.1507 0.3805 0.6293; 0.1061 0.3963 0.3837; 0.1422 0.3498 0.1323; 0.1720 0.1481 0.8351; 0.0641 0.1588 0.5651; 0.1727 0.1495 0.3229"}}, "notes_on_the_results": {"doubts": ["The polar phase's softest strain has a modulus of 33 GPa in r²SCAN+rVV10, 28 GPa in PBEsol and 56 GPa in LDA, so the constants d that involve it are uncertain.", "In every method the tetragonal cell has distorted with the cell's own period, and only 15 to 26% of the Hf and Zr that could have eight bonds keep them. That can halve its permittivity.", "The tetragonal phase's ions don't respond linearly to fields of ±1 MV/cm in r²SCAN+rVV10, so its linear values may hold only for much smaller ones."]}, "run_times": ["one phase's search with PET-MAD, and its r²SCAN+rVV10 relaxations in our DFT code, 3 runs (95 atoms): 437 to 1,236 s each on 4 vCPUs (AMD EPYC).", "one phase's search with PET-MAD, and its r²SCAN+rVV10 relaxations in our DFT code, 3 runs (95 atoms): 582 to 2,456 s each on 8 vCPUs (AMD EPYC).", "one phase's r²SCAN+rVV10 relaxations in our DFT code as a clamped film, with starts and steps from PET-MAD, 3 runs (95 atoms): 119 to 187 s each on 8 vCPUs (AMD EPYC).", "r²SCAN+rVV10 relaxations and responses to fields and strains, for 3 phases, in our DFT code (95 atoms): 4,484 s on 16 vCPUs (AMD EPYC).", "the phases relaxed again in r²SCAN, in our DFT code, with steps from PET-MAD (95 atoms): 352 s on 8 vCPUs (AMD EPYC).", "r²SCAN relaxations and responses to fields and strains, for 2 phases, in our DFT code (95 atoms): 1,346 s on 16 vCPUs (Intel Xeon).", "the phases relaxed again in PBEsol, in our DFT code, with steps from PET-MAD (95 atoms): 302 s on 8 vCPUs (Intel Xeon).", "PBEsol relaxations and responses to fields and strains, for 3 phases, in our DFT code (95 atoms): 1,601 s on 16 vCPUs (AMD EPYC).", "the phases relaxed again in LDA, in our DFT code, with steps from PET-MAD (95 atoms): 322 s on 8 vCPUs (Intel Xeon).", "LDA relaxations and responses to fields and strains, for 3 phases, in our DFT code (95 atoms): 2,056 s on 16 vCPUs (Intel Xeon).", "HSE06 single points in our DFT code, with a search for lower electronic states (95 atoms): 30 s on one H100."]}